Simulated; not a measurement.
{"formula": "Ga2O3", "crystal": "β-Ga2O3", "space_group": "C2/m", "property": "how much a point defect lowers the lattice thermal conductivity", "of": {"defect": "Ge on Ga's site", "site": "4i (0.0907, 0, 0.295)", "charge": 1, "unpaired_electrons": 0, "guest's_distance_from_that_site_in_r²SCAN_Å": 0.01, "masses_amu": {"Ge": 72.6, "Ga": 69.7}, "1e20_per_cm3_as_percent_of_the_atoms": 0.11}, "series": ["Defects on Ga's site in β-Ga2O3, at a charge of +1, as scatterers of heat", "Ge on Ga's site in β-Ga2O3, at each charge, as a scatterer of heat", "Ge on Ga's site in different crystals, at a charge of +1, as a scatterer of heat"], "method": {"programs": "VASP 6.6.1 for the forces, phono3py 4.13 for three-phonon scattering and the Boltzmann equation, FourPhonon 1.3 for four-phonon scattering, and our own scripts for the sum over the three lowest branches, isotope scattering (by Tamura's formula), relaxations, force constants and T-matrix", "steps": ["The defect's spin and starting structure were taken from a separate search of ours in VASP, among several structures. By that search's energies in r²SCAN, set against HSE06's band edges, this is its stable charge for Fermi levels from 0 to 4.17 eV above the valence-band top, in a gap of 4.2 eV.", "It was relaxed in r²SCAN in supercells of 90 and 160 sites, and from r²SCAN's structure in HSE06 and in PBEsol in 90, each at that method's own lattice constants, in a uniform background charge. Its distances and stretching constants are given for the large supercell in r²SCAN, and for the small one in the other two.", "In each of those, force constants were calculated for the guest and its first neighbours, and for any far-moved or spin-bearing atoms and their neighbours, by moves of ±0.02 Å, with symmetry used for equivalent atoms. In r²SCAN's small supercell that was done for the nearest 15 atoms, out to about the second neighbours, and every method takes the outer ones' part from there. HSE06 and PBEsol take the change from the small supercell to the large one from r²SCAN. Further out, to about 9 Å, the change in the force constants comes from the defect's strain and the pure crystal's third-order constants.", "Each phonon's rate of scattering is the T-matrix's, which holds to all orders for one defect in an endless crystal (after Mingo and others, 2010). It's averaged over the defect's orientations, multiplied by the concentration, and added to the phonon's other rates. A rate that is given for a frequency is a weighted mean over the phonons within about 12% of it, each scaled to it as the fourth power (or within about 20% and as the square, for the pure crystal's). So near a sharp resonance it can be far from the rate at that very frequency. Mass and bonds interfere, so their separate parts don't add up to the whole. A resonance here is a frequency at which one scattering channel's phase shift rises through an odd multiple of π/2, where that channel scatters as strongly as it can. It may be sharp or very broad, and is counted only if the shift goes on by at least 0.1π before it falls back. The shifts are found with the crystal's spectrum smoothed over about 0.2% of its highest frequency, so a resonance that needs a sharper feature of that spectrum, such as a flat band's edge, isn't counted. In 200 tests on coarser grids of frequencies and wavevectors, 96% gave the same result within 3%. In the others the lowest resonance moved by up to 60%, or was found on only one grid.", "The pure crystal was relaxed in each method, at 0 K and with no thermal expansion. HSE06's was relaxed in r²SCAN with the hybrid's change in the forces and stress added, as found in a supercell of 90 atoms.", "Its harmonic force constants come from moving each atom by ±0.02 Å, in r²SCAN in a supercell of 160 atoms. HSE06's and PBEsol's are those, plus the method's own difference from r²SCAN in 90 atoms. Each supercell has one k-point, away from Γ, and a cutoff of 420 eV. The dipoles' long-range part has VASP's Born charges in PBEsol, and the electronic permittivity in r²SCAN from our DFT code. It's multiplied by 1.05 in HSE06 and 0.91 in PBEsol, as fitted to their distant force constants.", "Its third- and fourth-order constants were fitted to the forces in small, randomly shaken supercells, in r²SCAN and in PBEsol. HSE06 has no fit of its own. It takes r²SCAN's, with the third order multiplied by 0.99, the ratio of the two methods' cubic forces in one shaken supercell.", "The conductivity is the lattice's alone, with three-phonon, four-phonon and natural isotope scattering, and is a mean over directions unless one is named. Relaxation times were summed over a mesh of 2,990 wavevectors, except in the three lowest branches, which our own script summed over 6,000 distinct ones that crowd towards Γ. There the three- and four-phonon rates are interpolated, with the three-phonon ones near Γ calculated on meshes two and four times as fine. For longer waves than were calculated, both are taken to fall as the square of the frequency. What the full solution of the Boltzmann equation adds to the relaxation times' result was taken from a mesh of 126 wavevectors, and the tunnelling between branches was added."], "known_error": "This method missed our pass mark against measurements at 300 K. For 11 impurities that give few free carriers, r²SCAN's added thermal resistivity is typically off by a factor of 1.6, either way, where the mark was 1.5. The worst three are off by 2.5 to 3, and the conductivity itself typically by 22%. Of 21 pairs of their samples that differ clearly, 15 are in the right order. A twelfth impurity gave no result. No oxide is in that check. It's much worse for dopants that give free carriers. For five in Si, 3C-SiC and GaN, the measured added resistivity is typically four times r²SCAN's, and can be far more, probably because the carriers' own scattering is left out. So these values aren't those of a crystal with that many free carriers. The change in the force constants is cut off beyond the nearest atoms, in every method alike. Against r²SCAN's own forces for a frozen sound wave, on ten dopants, that put the bonds' part of the scattering off by about 10% in the middle of the acoustic band, and by a typical factor of 1.5 (2.7 at worst) at the lowest frequencies tested, either way. Against published calculations of 12 defects, r²SCAN's added resistivity is within 40% for nine. For three shallow dopants it's about two to four times smaller than theirs, which we haven't explained."}, "results": {"r²SCAN": {"mean_conductivity_at_300_K_without_free_carriers_W_per_m_K": {"pure": 19.0, "1e17 per cm³": 19.0, "1e18 per cm³": 19.0, "1e19 per cm³": 19.0, "1e20 per cm³": 18.4, "1e21 per cm³": 15.3}, "defects_per_cm3_that_lower_it_by": {"a tenth": 3.9e+20, "half": "over 1e21"}, "with_1e20_defects_per_cm3": {"fall_at_300_K_percent": 3.1, "added_thermal_resistivity_at_300_K_m_K_per_kW": 1.7, "conductivity_at_300_K_with_part_of_the_scattering_W_per_m_K": {"the change of mass alone": 19.0, "the change of the bonds alone": 18.4}, "other_conductivities_W_per_m_K": {"along a, at 300 K": {"pure": 14.1, "with_defects": 13.7}, "along b, at 300 K": {"pure": 24.5, "with_defects": 23.5}, "across a and b, at 300 K": {"pure": 18.6, "with_defects": 18.0}, "at 200 K": {"pure": 32.5, "with_defects": 30.8}, "at 400 K": {"pure": 13.6, "with_defects": 13.3}, "at 600 K": {"pure": 8.71, "with_defects": 8.6}, "with boundaries that limit free paths to 20 nm, at 300 K": {"pure": 6.17, "with_defects": 5.96}, "with boundaries that limit free paths to 100 nm, at 300 K": {"pure": 10.2, "with_defects": 9.79}, "with boundaries that limit free paths to 1000 nm, at 300 K": {"pure": 15.0, "with_defects": 14.4}}, "below_which_half_of_the_heat_is_carried_by_relaxation_times_at_300_K": {"frequency_THz": {"pure": 2.3}, "free_path_nm": {"pure": 79}}, "mean_scattering_rates_of_phonons_at_300_K_per_ns": {"1 THz": {"by_the_defects": 0.024, "by_their_mass_alone": 0.00014, "by_their_bonds_alone": 0.024, "in_the_pure_crystal": 16}, "1.5 THz": {"by_the_defects": 0.18, "by_their_mass_alone": 0.00076, "by_their_bonds_alone": 0.18, "in_the_pure_crystal": 36}, "2 THz": {"by_the_defects": 1.1, "by_their_mass_alone": 0.003, "by_their_bonds_alone": 1.1, "in_the_pure_crystal": 63}, "3 THz": {"by_the_defects": 5.4, "by_their_mass_alone": 0.022, "by_their_bonds_alone": 5.5, "in_the_pure_crystal": 130}, "4 THz": {"by_the_defects": 19, "by_their_mass_alone": 0.15, "by_their_bonds_alone": 20, "in_the_pure_crystal": 210}, "6 THz": {"by_the_defects": 19, "by_their_mass_alone": 0.2, "by_their_bonds_alone": 19, "in_the_pure_crystal": 320}}}, "lowest_resonance": "none up to 7.8 THz, below which over 90% of the pure crystal's heat is carried", "the_guest's_neighbours": [{"to": "3 O", "distance_Å": 1.78, "stretching_constant_eV_per_Å2": 20.1}, {"to": "1 O", "distance_Å": 1.79, "stretching_constant_eV_per_Å2": 17.8}], "Ga's_neighbours_in_the_pure_crystal": [{"to": "3 O", "distance_Å": 1.84, "stretching_constant_eV_per_Å2": 13.2}, {"to": "1 O", "distance_Å": 1.87, "stretching_constant_eV_per_Å2": 10.5}], "principal_stiffnesses_against_moving_that_atom_alone_eV_per_Å2": {"Ge": [31.3, 38.8, 40.3], "Ga in the pure crystal": [19.5, 24.7, 26.8]}}, "HSE06": {"mean_conductivity_at_300_K_without_free_carriers_W_per_m_K": {"pure": 16.4, "1e17 per cm³": 16.4, "1e18 per cm³": 16.4, "1e19 per cm³": 16.4, "1e20 per cm³": 16.0, "1e21 per cm³": 13.4}, "defects_per_cm3_that_lower_it_by": {"a tenth": 4.3e+20, "half": "over 1e21"}, "with_1e20_defects_per_cm3": {"fall_at_300_K_percent": 2.8, "added_thermal_resistivity_at_300_K_m_K_per_kW": 1.8, "conductivity_at_300_K_with_part_of_the_scattering_W_per_m_K": {"the change of mass alone": 16.4, "the change of the bonds alone": 16.0}, "other_conductivities_W_per_m_K": {"along a, at 300 K": {"pure": 12.1, "with_defects": 11.9}, "along b, at 300 K": {"pure": 20.9, "with_defects": 20.2}, "across a and b, at 300 K": {"pure": 16.3, "with_defects": 15.9}, "at 200 K": {"pure": 27.7, "with_defects": 26.4}, "at 400 K": {"pure": 11.8, "with_defects": 11.6}, "at 600 K": {"pure": 7.61, "with_defects": 7.52}, "with boundaries that limit free paths to 20 nm, at 300 K": {"pure": 5.65, "with_defects": 5.48}, "with boundaries that limit free paths to 100 nm, at 300 K": {"pure": 9.04, "with_defects": 8.72}, "with boundaries that limit free paths to 1000 nm, at 300 K": {"pure": 13.1, "with_defects": 12.6}}, "below_which_half_of_the_heat_is_carried_by_relaxation_times_at_300_K": {"frequency_THz": {"pure": 2.2}, "free_path_nm": {"pure": 74}}, "mean_scattering_rates_of_phonons_at_300_K_per_ns": {"1 THz": {"by_the_defects": 0.029, "by_their_mass_alone": 0.00014, "by_their_bonds_alone": 0.03, "in_the_pure_crystal": 21}, "1.5 THz": {"by_the_defects": 0.26, "by_their_mass_alone": 0.00074, "by_their_bonds_alone": 0.27, "in_the_pure_crystal": 47}, "2 THz": {"by_the_defects": 1.8, "by_their_mass_alone": 0.003, "by_their_bonds_alone": 1.8, "in_the_pure_crystal": 82}, "3 THz": {"by_the_defects": 6.7, "by_their_mass_alone": 0.018, "by_their_bonds_alone": 6.8, "in_the_pure_crystal": 160}, "4 THz": {"by_the_defects": 23, "by_their_mass_alone": 0.12, "by_their_bonds_alone": 23, "in_the_pure_crystal": 280}, "6 THz": {"by_the_defects": 18, "by_their_mass_alone": 0.21, "by_their_bonds_alone": 18, "in_the_pure_crystal": 380}}}, "lowest_resonance": "none up to 7.9 THz, below which over 90% of the pure crystal's heat is carried", "the_guest's_neighbours": [{"to": "3 O", "distance_Å": 1.77, "stretching_constant_eV_per_Å2": 20.1}, {"to": "1 O", "distance_Å": 1.79, "stretching_constant_eV_per_Å2": 17.7}], "Ga's_neighbours_in_the_pure_crystal": [{"to": "3 O", "distance_Å": 1.84, "stretching_constant_eV_per_Å2": 12.8}, {"to": "1 O", "distance_Å": 1.87, "stretching_constant_eV_per_Å2": 9.9}], "principal_stiffnesses_against_moving_that_atom_alone_eV_per_Å2": {"Ge": [32.0, 39.5, 41.0], "Ga in the pure crystal": [19.4, 24.2, 26.8]}}, "PBEsol": {"mean_conductivity_at_300_K_without_free_carriers_W_per_m_K": {"pure": 17.2, "1e17 per cm³": 17.2, "1e18 per cm³": 17.2, "1e19 per cm³": 17.2, "1e20 per cm³": 16.8, "1e21 per cm³": 14.3}, "defects_per_cm3_that_lower_it_by": {"a tenth": 4.9e+20, "half": "over 1e21"}, "with_1e20_defects_per_cm3": {"fall_at_300_K_percent": 2.5, "added_thermal_resistivity_at_300_K_m_K_per_kW": 1.5, "conductivity_at_300_K_with_part_of_the_scattering_W_per_m_K": {"the change of mass alone": 17.2, "the change of the bonds alone": 16.8}, "other_conductivities_W_per_m_K": {"along a, at 300 K": {"pure": 12.5, "with_defects": 12.2}, "along b, at 300 K": {"pure": 22.4, "with_defects": 21.7}, "across a and b, at 300 K": {"pure": 16.8, "with_defects": 16.4}, "at 200 K": {"pure": 29.1, "with_defects": 27.9}, "at 400 K": {"pure": 12.3, "with_defects": 12.1}, "at 600 K": {"pure": 7.93, "with_defects": 7.85}, "with boundaries that limit free paths to 20 nm, at 300 K": {"pure": 5.83, "with_defects": 5.67}, "with boundaries that limit free paths to 100 nm, at 300 K": {"pure": 9.48, "with_defects": 9.19}, "with boundaries that limit free paths to 1000 nm, at 300 K": {"pure": 13.8, "with_defects": 13.4}}, "below_which_half_of_the_heat_is_carried_by_relaxation_times_at_300_K": {"frequency_THz": {"pure": 2.2}, "free_path_nm": {"pure": 72}}, "mean_scattering_rates_of_phonons_at_300_K_per_ns": {"1 THz": {"by_the_defects": 0.025, "by_their_mass_alone": 0.00016, "by_their_bonds_alone": 0.025, "in_the_pure_crystal": 18}, "1.5 THz": {"by_the_defects": 0.19, "by_their_mass_alone": 0.00088, "by_their_bonds_alone": 0.2, "in_the_pure_crystal": 40}, "2 THz": {"by_the_defects": 1.2, "by_their_mass_alone": 0.0038, "by_their_bonds_alone": 1.2, "in_the_pure_crystal": 70}, "3 THz": {"by_the_defects": 5.1, "by_their_mass_alone": 0.033, "by_their_bonds_alone": 5.1, "in_the_pure_crystal": 140}, "4 THz": {"by_the_defects": 15, "by_their_mass_alone": 0.16, "by_their_bonds_alone": 16, "in_the_pure_crystal": 230}, "6 THz": {"by_the_defects": 20, "by_their_mass_alone": 0.15, "by_their_bonds_alone": 21, "in_the_pure_crystal": 350}}}, "lowest_resonance": "none up to 7.5 THz, below which over 90% of the pure crystal's heat is carried", "the_guest's_neighbours": [{"to": "3 O", "distance_Å": 1.79, "stretching_constant_eV_per_Å2": 18.5}, {"to": "1 O", "distance_Å": 1.81, "stretching_constant_eV_per_Å2": 16.0}], "Ga's_neighbours_in_the_pure_crystal": [{"to": "3 O", "distance_Å": 1.84, "stretching_constant_eV_per_Å2": 12.2}, {"to": "1 O", "distance_Å": 1.87, "stretching_constant_eV_per_Å2": 9.6}], "principal_stiffnesses_against_moving_that_atom_alone_eV_per_Å2": {"Ge": [28.6, 35.7, 37.1], "Ga in the pure crystal": [18.0, 22.8, 25.0]}}}, "agreement": "At 300 K, 1e20 of these defects per cm³ lower the mean conductivity by 3.1% in r²SCAN, 2.8% in HSE06 and 2.5% in PBEsol. So the methods agree closely on the added resistivity, whose largest value is 1.20 times the smallest. Beside that of the Ga that it replaces, the guest's mean stiffness is 55% higher in r²SCAN, 60% higher in HSE06 and 54% higher in PBEsol. In every method the change of the bonds alone scatters more than that of mass. None of them has a resonance in the range that was searched.", "structure": {"host": {"cell_in_Å": {"r²SCAN": {"a": 12.276, "b": 3.047, "c": 5.822, "β": 103.8}, "HSE06": {"a": 12.285, "b": 3.042, "c": 5.807, "β": 103.736}, "PBEsol": {"a": 12.273, "b": 3.049, "c": 5.811, "β": 103.733}}, "sites_in_r²SCAN": [["Ga", "4i", 0.0907, 0.0, 0.295], ["Ga", "4i", 0.3412, 0.0, 0.1853], ["O", "4i", 0.1647, 0.0, 0.6094], ["O", "4i", 0.1733, 0.0, 0.0629], ["O", "4i", 0.4963, 0.0, 0.7561]], "starting_structure": "a measured one from the Crystallography Open Database"}, "the_guest's_place_in_r²SCAN_as_fractions_of_the_cell": [0.091, 0.0, 0.297], "nearby_atoms_in_r²SCAN_in_Å_from_the_guest_with_x_along_a_and_y_in_the_plane_of_a_and_b": [["Ge", 0.0, 0.0, 0.0], ["O", 0.47, 0.0, 1.71], ["O", -0.95, -1.48, -0.28], ["O", -0.95, 1.48, -0.28], ["O", 1.29, 0.0, -1.25], ["Ga", 0.03, 3.06, 0.0], ["Ga", 0.03, -3.06, 0.0], ["O", -3.24, 0.0, 0.52], ["O", 2.86, -1.52, 0.53], ["O", 2.86, 1.52, 0.53], ["Ga", 3.26, 0.0, -0.62], ["Ga", 0.1, -1.55, 2.96], ["Ga", 0.1, 1.55, 2.96], ["Ga", -2.94, -1.52, -0.64], ["Ga", -2.94, 1.52, -0.64]]}, "notes": {"on all the methods": ["These values are for this defect alone, spread at random, with no clusters or precipitates. The higher concentrations may be far more than the crystal can dissolve.", "A charged defect comes with free carriers or with other defects that balance its charge, and their own scattering is left out, as is any heat that carriers conduct. For a shallow dopant, the free carriers can scatter more than the dopant does.", "The charge's pull on the ions is included only within the supercell. In 16 tests in r²SCAN, carrying it on to 11 Å by Coulomb's law typically raised the added resistivity by about 10% (from −4 to +21%), so it's probably a little low here, unless other charges screen that pull. The rates at the lowest frequencies typically rose by half, and at most nearly threefold, while some others fell. In 56 more tests it moved the lowest resonance by over 10% in about a tenth, and at most by a factor of two.", "Spin–orbit coupling is left out.", "In r²SCAN, the added resistivity at 1e20 per cm³ changes by 3% without the finest mesh of wavevectors, by relaxation times, and by 5.5% if the second neighbours' own force constants come from the strain alone.", "One of the pure crystal's shear moduli can be found from its long waves in two ways, which elasticity requires to agree. As speeds of sound, they differ by 8% in r²SCAN, probably from errors in the supercell's most distant force constants. ", "The pure crystal's own force constants and scattering rates were calculated once beforehand, in 1,291 core-hours, which the runs below leave out.", "VASP prints its BRMIX warning once in a charged cell's first, rough run, since that starts from neutral atoms' density. That one is harmless."]}, "run_times": ["r²SCAN relaxation in VASP (90 atoms): 892 s on 16 vCPUs (AMD EPYC).", "r²SCAN force constants in VASP, 5 runs (90 atoms): 1,424 to 2,233 s each on 16 vCPUs (AMD EPYC, Intel Xeon).", "the change in the force constants, and the supercell's stability, 4 runs: 1 to 3 s each on 4 vCPUs (AMD EPYC, Intel Xeon).", "r²SCAN relaxation in VASP (160 atoms): 2,116 s on 32 vCPUs (AMD EPYC).", "r²SCAN force constants in VASP, 4 runs (160 atoms): 1,414 to 3,664 s each on 32 vCPUs (AMD EPYC, Intel Xeon).", "the T-matrix, and the Boltzmann equation in phono3py, 3 runs: 110 to 160 s each on 16 vCPUs (AMD EPYC, Intel Xeon).", "the scattering's phase shifts, for any resonances, 3 runs: 63 to 78 s each on 16 vCPUs (AMD EPYC, Intel Xeon).", "HSE06 relaxation in VASP (90 atoms): 1,788 s on 32 vCPUs (AMD EPYC).", "HSE06 force constants in VASP, 4 runs (90 atoms): 2,101 to 3,489 s each on 32 vCPUs (AMD EPYC, Intel Xeon).", "PBEsol relaxation in VASP (90 atoms): 460 s on 16 vCPUs (Intel Xeon).", "PBEsol force constants in VASP (90 atoms): 1,810 s on 16 vCPUs (Intel Xeon)."]}